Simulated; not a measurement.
{"formula": "CsMnGa2(PO4)3·2H2O", "space_group": "C2/c", "property": "band gap", "method": {"name": "HSE06, without phonons or spin–orbit coupling", "program": "dft"}, "notes": ["Excitations within a partly filled d shell can absorb light far below this gap.", "The remaining notes are on the crystal's structure and ground state.", "r²SCAN+U can choose the wrong magnetic order, or give one to a crystal that really has none."], "caution": "The crystal's structure or ground state is in some doubt; see the notes after the results.", "structure": {"cell": {"a": 13.51, "b": 10.38, "c": 8.91, "beta": 108.99}, "sites": [["Cs", "4e", 0, 0.1397, 0.25], ["Mn", "4e", 0, 0.7836, 0.25], ["Ga", "8f", 0.1705, 0.4256, 0.5756], ["H", "8f", 0.1654, 0.1212, 0.007], ["H", "8f", 0.1578, 0.2671, 0.0522], ["P", "4e", 0, 0.5047, 0.25], ["P", "8f", 0.2111, 0.1286, 0.6713], ["O", "8f", 0.0561, 0.4157, 0.3888], ["O", "8f", 0.0747, 0.4018, 0.7046], ["O", "8f", 0.0995, 0.1064, 0.6666], ["O", "8f", 0.1186, 0.1953, 0.9898], ["O", "8f", 0.208, 0.4118, 0.1664], ["O", "8f", 0.2295, 0.0477, 0.5376], ["O", "8f", 0.2369, 0.2721, 0.6575]], "relaxed_in": "r²SCAN+U (U = 1.7 eV on Mn)", "starting_structure": "a measured one from the Crystallography Open Database"}, "values": {"band_gap_eV": 4.93, "gap_type": "direct", "valence_top_at": "Γ", "conduction_bottom_at": "Γ", "least_direct_gap_eV": 4.93, "sizes_of_the_largest_moments_within_atomic_spheres_μB": {"Mn": 4.2}}, "ground_state": {"method": "r²SCAN+U", "program": "dft", "energy_above_hull_meV_per_atom": 0, "band_gap_eV": 3.83, "magnetic_order": "ferromagnetic", "kind_of_order_is_decided_in_this_method": false}, "notes_on_the_results": {"notes": ["Both edges belong to the majority spin.", "The remaining notes are on the crystal's structure and ground state.", "The magnetic order is undecided, since the lowest states are too close to rank with confidence.", "The gap depends on the order: in r²SCAN+U and on the same k-points, another state, with opposed spins and no net moment, has a gap that is 0.06 eV wider."], "on_the_method": {"known_error": "We have no test on such salts of divalent manganese, and in our tests on ten ionic halides without moments, to which it gave 4 to 6 eV, HSE06 was 1.1 to 2.6 eV narrower than the measured band gap."}}, "run_times": {"this_property": ["HSE06 single point with band energies (50 atoms, 9 k-points, bands at 5 k-points, spin-polarised): 63 s on 16 vCPUs (AMD EPYC)."]}}